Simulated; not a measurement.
{"capacitor": "A film of wurtzite AlN (0001), 8 cation planes thick, at the polar bulk's lattice, between N-ended TiN(111) electrodes", "model": "It's a periodic stack at 0 K, which starts as one domain with abrupt, coherent interfaces, though the search may move their outermost anions. One slab of the electrode joins the film's top to the next image's bottom, which shorts the capacitor. The cell's area is 8.3 Å², each plane has 1 of the film's cations, and the electrodes are strained onto it. Unless a change is named, the film starts stoichiometric, in whole bilayers. Polarisation is counted from the flat, layered form's, so it points to the metal-polar face.", "method": "Plane-wave PAW DFT in VASP 6.6.1 at 520 eV, with 16 irreducible k-points, Gaussian smearing of 0.15 eV and no spin. For each face the learned potential PET-MAD proposed structures, from a basin-hopping search of the registry and the outermost atoms' places, at one orientation of the electrode. Where it found several low ones, they were ranked by three DFT steps each, in a film of 6 cation planes whose middle was held as in the bulk. The whole stack's atoms and its third cell vector were then relaxed in r²SCAN+rVV10, with PET-MAD proposing the steps. Every other method is a single point on that structure. A barrier is the distance from the Fermi level to the film's band edge, extrapolated to its outermost cations along the straight line of the electrostatic potential at its middle's atoms, whose slope is the field. In a polar (001) fluorite that line is fitted with a tail from each face, which falls to 31% a plane, so its field is the one that the middle would have without the faces' distortions. r²SCAN+rVV10's edges are those of a crystal that repeats the film's middle, on a Γ-centred mesh and without spin–orbit coupling. Each other method's edges are those, moved by its difference from r²SCAN+rVV10 in the bulk. r²SCAN+rVV10, PBEsol, LDA and RPBE, whose gaps are too small, are each self-consistent in the whole stack, as is TASK, whose gap is wider. The values with HSE06's edges keep r²SCAN+rVV10's potential and Fermi level in the stack. The polarisation is the Berry phase of the crystal that repeats the middle, and the displacement field adds the electrons' response to the film's field, by PBEsol's optical permittivity. A layer's offset is null where it lacks a fifth or more of the bulk's anions. A contact is a pair within 1.2 times the sum of its covalent radii, and isn't a bond where anions lie between two metals.", "known_errors": "These ideal interfaces miss our marks against measured ones, which are rough, oxidised and full of defects. Our 52 barriers with HSE06's edges are a mean of 0.6 eV (28%) off, counting three that we couldn't calculate as wholly wrong, and their changes between electrodes 0.47 eV (94%), with 71% of signs right. In GaN the Fermi level always came out too near the valence band, by up to 1.2 eV. In our own tests, HSE06 in the whole stack differed from its edges alone by a mean of 0.15 eV, and by up to 0.7 (25%). An electrode twice as thick moved two stacks' barriers by up to 0.07 eV (3%), and Quantum ESPRESSO matched VASP's PBEsol barriers to a mean of 0.01 eV (under 1%). The barriers' changes on switching also miss our mark. Eight are a mean of 0.7 eV (130%) from measured ones, which is worse than guessing no change. SrRuO₃'s screening length on BaTiO₃ is 2.1 and 3.4 times two measured ones. An electrode twice as thick moved two stacks' changes by 0.05 eV (14 and 10%). Faces of nearly the same energy can have very different barriers, and the search can miss a lower one. Between HfO₂, Hf₀.₅Zr₀.₅O₂ and ZrO₂ on one electrode, beyond the usual shift between those films, 30% of the barriers differed by over 0.25 eV (14% of their mean), and the worst by 2.5 eV, which can reverse the change on switching. So such a difference may come from the face that was found, and not from the film or electrode.", "numerical_checks": "The relaxation took 4 DFT points, and left a largest force of 0.019 eV/Å. A single point with spin ended with no moment over 0.05 µB. A finer k-mesh moves PBEsol's barriers by up to 0.102 eV (2.4% of its gap), and the voltage across the film from 0.365 to 0.440 V (by 20%).", "doubts": ["Some of these results are doubtful; see the notes after them."], "the_film's_bulk": {"lattice": "stress-free", "atoms_in_its_cell": 4, "that_cell's_r²SCAN+rVV10_edges_A": [3.101, 3.101, 4.968], "angles_deg": [90.0, 90.0, 120.0], "gaps_eV": {"r²SCAN+rVV10": 4.93, "PBEsol": 4.22, "LDA": 4.32, "RPBE": 4.34, "TASK": 6.01, "HSE06": 5.67}, "the_polar_phase's_r²SCAN+rVV10_polarisation_across_the_film_uC_per_cm2": 135.2, "its_PBEsol_optical_permittivity": 4.7}, "the_electrodes": {"crystal": "rock-salt TiN", "face": "N-ended TiN(111)", "r²SCAN+rVV10_bulk_a_b_c_A": [4.222, 4.222, 4.222], "principal_strains_to_fit_the_film_percent": [3.9, 3.9], "atomic_planes": 11, "atoms_in_its_first_plane": {"N": 1}}, "on_switching": {"about": "The downward state is the upward one inverted. Each polarity has its own lowest interfaces, so these include any change in their bonding or registry, which a real electrode may not follow. The effective screening length is ε₀ times the barrier's change over the displacement field's, and is negative where that bonding outweighs the imperfect screening.", "either_electrode": {"electron_barrier_with_the_polarisation_pointing_away_less_towards_it_eV": {"r²SCAN+rVV10": -0.4, "PBEsol": -0.37, "LDA": -0.36, "RPBE": -0.39, "TASK": -0.52, "the_methods_agree_in_sign": "yes", "PBEsol_on_a_finer_k-mesh": -0.44}, "r²SCAN+rVV10_effective_screening_length_A": -0.013}}, "polarised_upwards": {"outcome": "It stays polar, with 101% of the bulk's polarisation across its middle.", "between_the_outermost_cation_planes_A": 17.43, "barriers_at_the_bottom_and_top_eV": {"HSE06's edges on r²SCAN+rVV10's line-up": {"for_electrons": [2.83, 3.23], "for_holes": [2.85, 2.45]}, "r²SCAN+rVV10": {"for_electrons": [2.73, 3.14], "for_holes": [2.21, 1.8]}, "PBEsol": {"for_electrons": [2.38, 2.74], "for_holes": [1.85, 1.49]}, "LDA": {"for_electrons": [2.52, 2.87], "for_holes": [1.82, 1.46]}, "RPBE": {"for_electrons": [2.4, 2.78], "for_holes": [1.95, 1.57]}, "TASK": {"for_electrons": [3.39, 3.9], "for_holes": [2.63, 2.12]}, "PBEsol_on_a_finer_k-mesh": {"for_electrons": [2.28, 2.72], "for_holes": [1.95, 1.51]}}, "upward_field_in_the_film_MV_per_cm": {"r²SCAN+rVV10": 2.3, "PBEsol": 2.1, "LDA": 2.1, "RPBE": 2.2, "TASK": 3.0}, "r²SCAN+rVV10_in_the_middle": {"upward_polarisation_of_its_structure_at_no_field_uC_per_cm2": 136.3, "upward_displacement_field_uC_per_cm2": 137.2, "strain_across_the_film_percent": 0.1}, "r²SCAN+rVV10_cation_planes_from_the_bottom": {"height_A": [0.0, 2.51, 5.0, 7.49, 9.97, 12.46, 14.94, 17.43], "cations'_offset_above_their_layer's_anions_A": [0.57, 0.61, 0.59, 0.59, 0.59, 0.59, 0.59, 0.59], "that_offset_in_the_bulk_A": [0.59, 0.59, 0.59, 0.59, 0.59, 0.59, 0.59, 0.59], "states_at_the_Fermi_level_per_eV_and_cation": [0.0031, 0.00025, 8e-06, 2.5e-06, 2.5e-06, 2.1e-05, 0.00023, 0.0023], "cations'_mean_Bader_charge_e": [2.4, 2.39, 2.4, 2.4, 2.4, 2.4, 2.4, 2.4]}, "r²SCAN+rVV10_interfaces": {"bottom": {"outermost_cations_to_the_electrode's_first_plane_A": 2.93, "that_plane's_buckling_A": 0.0, "outermost_non-metals'_heights_beyond_those_cations_A": {"N": [0.57]}, "contacts_from_the_film_to_the_electrode": [{"pair": "N–Ti", "per_nm2": 12.0, "shortest_and_mean_A": [2.02, 2.02]}, {"pair": "Al–Ti", "per_nm2": 36.0, "shortest_and_mean_A": [3.16, 3.16]}], "Bader_charge_of_the_electrode's_nearer_half_e_per_nm2": 4.13, "outermost_non-metals'_mean_Bader_charges_e": {"N": -2.2}, "search": "Of 192 structures relaxed on PET-MAD, no other was distinct and low enough to try in DFT."}, "top": {"outermost_cations_to_the_electrode's_first_plane_A": 1.89, "that_plane's_buckling_A": 0.0, "outermost_non-metals'_heights_beyond_those_cations_A": {"N": [-0.59]}, "contacts_from_the_film_to_the_electrode": [{"pair": "Al–N", "per_nm2": 12.0, "shortest_and_mean_A": [1.89, 1.89]}, {"pair": "Al–Ti", "per_nm2": 24.0, "shortest_and_mean_A": [3.35, 3.36]}], "Bader_charge_of_the_electrode's_nearer_half_e_per_nm2": -6.56, "outermost_non-metals'_mean_Bader_charges_e": {"N": -2.39}, "search": "PET-MAD relaxed 192 structures, and DFT tried 2. In J/m² over the chosen one they had 0.00, 0.00 in r²SCAN+rVV10, roughly, and 0.00, 0.00 on PET-MAD."}}, "r²SCAN+rVV10_structure": {"formula": "Al8N14Ti5", "cell_A": [[3.101, 0.0, 0.0], [-1.55, 2.685, 0.0], [1.575, 0.899, 33.661]], "atoms_x_y_z_A": "N 0.00 0.00 -7.40; Ti 1.55 0.89 -5.97; N 0.00 1.79 -5.19; N 0.01 0.00 -2.93; Ti 0.01 1.80 -2.60; N 0.01 1.80 -0.57; Al 0.01 0.01 0.00; N 0.01 0.01 1.91; Al 1.56 0.90 2.51; N 1.56 0.90 4.40; Al 0.01 0.01 5.00; N 0.01 0.01 6.89; Al 1.56 0.91 7.49; N 1.56 0.91 9.38; Al 0.01 0.01 9.97; N 0.00 0.01 11.86; Al 1.55 0.91 12.46; N 1.55 0.91 14.35; Al 0.00 0.01 14.94; N 0.00 0.01 16.84; Al 1.55 0.91 17.43; N 1.56 0.90 19.32; Ti 0.01 1.83 20.27; N -1.54 2.68 21.54; Ti 1.56 0.90 22.75; N 0.02 1.79 23.93; Ti -1.53 2.67 25.10"}}, "notes_on_the_results": {"doubts": ["In this stack, the bottom electrode's plane 2, counted from the film, slid over the next by 1.8 Å, out of its crystal's stacking.", "In this stack, a finer k-mesh moves PBEsol's barriers by up to 0.102 eV (2.4% of its gap), and the voltage across the film from 0.365 to 0.440 V (by 20%)."]}, "run_times": ["r²SCAN+rVV10 relaxation of the film's bulk crystal in VASP (4 atoms): 126 s on 32 vCPUs (AMD EPYC).", "r²SCAN+rVV10, PBEsol, LDA, RPBE, TASK band edges of the film's bulk crystal in VASP (4 atoms): 22 s on 32 vCPUs (AMD EPYC).", "HSE06 band edges of the film's bulk crystal in VASP (4 atoms): 49 s on 32 vCPUs (AMD EPYC).", "r²SCAN+rVV10 Berry phases and PBEsol optical permittivity of the film's bulk crystal in VASP (4 atoms): 206 s on 32 vCPUs (Intel Xeon).", "r²SCAN+rVV10 relaxation of an electrode's bulk crystal in VASP (8 atoms): 752 s on 16 vCPUs (AMD EPYC).", "search for an interface's structure with the learned potential PET-MAD, 2 runs (19 atoms): 97 to 136 s each on 32 vCPUs (AMD EPYC).", "first relaxation of a capacitor with the learned potential PET-MAD, 3 runs (23 to 27 atoms): 12 to 19 s each on 8 vCPUs (AMD EPYC, Intel Xeon).", "r²SCAN+rVV10 relaxation of a capacitor in VASP, with steps from PET-MAD, 3 runs (23 to 27 atoms): 309 to 472 s each on 32 vCPUs (AMD EPYC, Intel Xeon).", "r²SCAN+rVV10 single point of a capacitor in VASP, with Bader charges by critic2 (27 atoms): 110 s on 32 vCPUs (AMD EPYC).", "PBEsol, LDA, RPBE single points of a capacitor in VASP (27 atoms): 155 s on 32 vCPUs (AMD EPYC).", "PBEsol single point of a capacitor in VASP (27 atoms): 122 s on 32 vCPUs (AMD EPYC).", "r²SCAN+rVV10 single point of a capacitor with spin in VASP (27 atoms): 510 s on 32 vCPUs (Intel Xeon).", "TASK single point of a capacitor in VASP (27 atoms): 123 s on 32 vCPUs (Intel Xeon).", "r²SCAN+rVV10 band edges and Berry phase of a crystal that repeats the film's middle in VASP (4 atoms): 38 s on 32 vCPUs (Intel Xeon)."]}